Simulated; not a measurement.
{"formula": "Zr3MoAl8", "space_group": "R3m", "property": "relaxed structure and formation energy", "method": {"name": "r²SCAN", "program": "dft", "known_error": "On alloys and other crystals with few anions or none in our tests, it missed measured formation enthalpies by 0.05 eV per atom and volumes by 1.5% on average. Its competing phases and elements may have used any of our builds. Put on one zero, their energies agreed within 0.13 meV per atom in nine of ten, but about one magnetic run in fifty ended in another state."}, "notes": ["A learned potential took the relaxation's first steps, and DFT finished it. No distortion of lower symmetry was looked for, except any that an order of spins or orbitals brings, so the crystal may be unstable against one.", "The hull is built from a list of measured and predicted phases of these elements, in the same method. Most of those were relaxed by a learned potential and then loosely by DFT, which in a few left the potential's cell as it was.", "In our tests the cohesive energies of 22 transition metals missed by 0.4 eV per atom on average, and a compound carries its elements' errors in proportion.", "The states at the Fermi level are averaged over about 0.1 eV.", "A label such as Zr1 counts that element's sites, in the structure's order.", "The formation energy is relative to ω-Zr (lower in r²SCAN than its usual form), bcc Mo and fcc Al.", "Our list of phases has no other structure of this formula, so none was compared."], "values": {"formation_energy_eV_per_atom": -0.452, "energy_above_hull_meV_per_atom": 92, "cohesive_energy_eV_per_atom": 4.74, "band_gap_eV": 0.0, "states_at_fermi_level_per_eV_per_atom": 0.36, "unenhanced_sommerfeld_coefficient_mJ_per_K2_per_mol_of_atoms": 0.84, "density_g_per_cm3": 4.82, "volume_Å3_per_atom": 16.81, "magnetic_order": "none", "dimensions_of_bonding": 3, "is_polar": true, "nearest_neighbours_Å": {"Al–Al": 2.6, "Zr–Al": 3.0, "Mo–Al": 3.04}, "neighbours": {"Zr1": "12 Al (3 at 3.00, 3 at 3.05 and 6 at 3.08 Å), 3 Mo at 3.19 Å and 1 Zr at 3.26 Å", "Zr2": "12 Al (3 at 3.06 and 9 at 3.08 Å) and 4 Zr (3 at 3.22 and 1 at 3.26 Å)", "Zr3": "12 Al (6 at 3.03, 3 at 3.07 and 3 at 3.16 Å), 1 Mo at 3.09 Å and 3 Zr at 3.22 Å", "Mo": "12 Al (6 at 3.04 and 6 at 3.07 Å) and 4 Zr (1 at 3.09 and 3 at 3.19 Å)", "Al1": "6 Al at 2.60 Å, 3 Zr at 3.05 Å and 3 Mo at 3.07 Å [icosahedron]", "Al2": "6 Al (3 at 2.62 and 3 at 2.64 Å) and 6 Zr (3 at 3.06 and 3 at 3.07 Å) [icosahedron]", "Al3": "6 Al (1 at 2.60, 4 at 2.61 and 1 at 2.64 Å), 1 Mo at 3.07 Å and 5 Zr (4 at 3.08 and 1 at 3.16 Å) [icosahedron]", "Al4": "6 Al (3 at 2.60 and 3 at 2.62 Å), 4 Zr (1 at 3.00, 2 at 3.03 and 1 at 3.08 Å) and 2 Mo at 3.04 Å [icosahedron]"}, "lowest_mixture_of_other_formulas": [{"formula": "ZrAl2", "space_group": "P6_3/mmc", "share_of_atoms": 0.75, "formation_energy_eV_per_atom": -0.607, "structure_is_from": "the Materials Project"}, {"formula": "Mo3Al8", "space_group": "C2/m", "share_of_atoms": 0.218, "formation_energy_eV_per_atom": -0.372, "structure_is_from": "the Materials Project"}, {"formula": "Mo3Al", "space_group": "Pm-3n", "share_of_atoms": 0.032, "formation_energy_eV_per_atom": -0.257, "structure_is_from": "the Materials Project"}], "energy_above_that_mixture_meV_per_atom": 92}, "structure": {"cell": {"a": 5.222, "c": 25.617}, "sites": [["Zr", "3a", 0, 0, 0], ["Zr", "3a", 0, 0, 0.1274], ["Zr", "3a", 0, 0, 0.5053], ["Mo", "3a", 0, 0, 0.6258], ["Al", "3a", 0, 0, 0.3144], ["Al", "3a", 0, 0, 0.815], ["Al", "9b", 0.1665, 0.8335, 0.397], ["Al", "9b", 0.166, 0.834, 0.8987]], "relaxed_in": "r²SCAN", "before_relaxation": {"source": "a calculated one from the Alexandria database", "space_group": "R3m", "cell": {"a": 5.241, "c": 25.724}, "sites": [["Zr", "3a", 0, 0, 0], ["Zr", "3a", 0, 0, 0.1271], ["Zr", "3a", 0, 0, 0.505], ["Mo", "3a", 0, 0, 0.6253], ["Al", "3a", 0, 0, 0.3142], ["Al", "3a", 0, 0, 0.8149], ["Al", "9b", 0.1665, 0.8335, 0.3969], ["Al", "9b", 0.166, 0.834, 0.8984]]}}, "notes_on_the_results": {"notes": ["No lower state came from starting with parallel or opposed spins."]}, "run_times": {"relaxation_and_ground_state": ["The learned potential PET-MAD, first guess at the structure, which DFT may not use (12 atoms): 14 s on 4 vCPUs (Intel Xeon).", "r²SCAN single point, 7 runs (12 atoms): from 6 s (200 k-points, light settings) to 30 s (500 k-points) on 4 vCPUs, summing to 2.3 min.", "r²SCAN single point, 3 runs (24 atoms, spin-polarised, light settings): from 9 s (98 k-points) to 15 s (100 k-points) on 16 vCPUs (AMD EPYC), summing to 39 s.", "r²SCAN relaxation (12 atoms, 196 k-points, 5 steps): 6 s on 16 vCPUs (AMD EPYC).", "r²SCAN single point with band energies (12 atoms, 256 k-points, bands at 150 k-points): 8 s on 16 vCPUs (AMD EPYC).", "Together these used 24 vCPU-minutes."]}}